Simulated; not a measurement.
{"formula": "HfPdPt", "space_group": "P-3m1", "property": "plasma frequency and Fermi velocity", "method": {"name": "r²SCAN", "program": "The DFT code and BoltzTraP2 26.3.1", "known_error": "In our tests on 28 metals, its plasma frequencies missed the measured ones by 13% in the median and were mostly too high, most of all in the magnets Fe and FeSn, at 1.7 and 2.6 times the measured."}, "notes": ["BoltzTraP2 interpolated the bands from 4446 irreducible k-points. The sums over the Fermi surface are at 300 K, without spin–orbit coupling. The plasma frequency is Drude's, unscreened. All electrons are taken to have one mean free path λ, which isn't calculated. Correlations that make electrons heavier are left out.", "The remaining notes are on the crystal's structure and ground state.", "The crystal's structure is within 0.1 Å of space group P6_3/mmc."], "structure": {"cell": {"a": 4.633, "c": 5.503}, "sites": [["Hf", "2d", "1/3", "2/3", 0.2486], ["Pd", "1a", 0, 0, 0], ["Pd", "1b", 0, 0, 0.5], ["Pt", "2d", "1/3", "2/3", 0.749]], "relaxed_in": "r²SCAN", "starting_structure": "a calculated one from the Alexandria database"}, "values": {"plasma_frequency_eV": 5.45, "rms_fermi_velocity_1e5_m_per_s": 6.26, "resistivity_times_mean_free_path_1e-16_ohm_m2": 11.0, "lowest_plasma_frequency_eV": 5.41, "highest_plasma_frequency_eV": 5.53, "resistivity_times_mean_free_path_along_best_axis_1e-16_ohm_m2": 11.0, "resistivity_times_mean_free_path_along_worst_axis_1e-16_ohm_m2": 11.1}, "ground_state": {"method": "r²SCAN", "program": "dft", "energy_above_hull_meV_per_atom": 69, "magnetic_order": "none"}, "notes_on_the_results": {"notes": ["The plasma frequency is 5.41 eV in the ab plane and 5.53 along c, with a root mean square of 5.45. On their own k-mesh, these sums have 0.50 states per eV and atom at the Fermi level.", "The resistivity times λ is 11.1 × 10⁻¹⁶ Ω m² in the ab plane and 11.0 along c, with a harmonic mean of 11.0."]}, "run_times": {"this_property": ["r²SCAN single point with band energies, 6 runs (6 atoms, 525 k-points): from 13 s (bands at 102 k-points) to 43 s (bands at 231 k-points) on 4 vCPUs, summing to 2.8 min.", "r²SCAN single point with band energies, 6 runs (6 atoms, 525 k-points): from 8 s (bands at 606 k-points) to 21 s (bands at 1,482 k-points) on 16 vCPUs, summing to 82 s.", "BoltzTraP2, band interpolation and Boltzmann transport, 4 runs (6 atoms): from 9 s (5 bands, 102 irreducible k-points) to 19 s (6 bands, 1,669 irreducible k-points) on 4 vCPUs (Intel Xeon), summing to 48 s.", "BoltzTraP2, band interpolation and Boltzmann transport (6 atoms, 6 bands, 4,446 irreducible k-points): 2.1 min on 32 vCPUs (AMD EPYC).", "Together these used 1.7 vCPU-hours."]}}